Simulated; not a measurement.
{"film": "W", "face": "W(110)", "precursor": "W((CH3)3CN)2(N(CH3)2)2", "co_reactants": ["B2H6"], "about": "A calculated cycle of thermal atomic layer deposition (ALD), in growth on one face of the film itself, so it says nothing of nucleation on another material. Its values are calculated, and use a measurement only where they say so. The precursor and the process may never have been tried, and volatility wasn't calculated. * marks an adsorbed species, (g) a gas and (s) a solid. Formulas show which atoms are joined, and no multiple bonds.", "caveat": "In rev-vdW-DF2's tests of this slab with Cl, CO and an adatom, a finer k-mesh than the energies' moved an energy of adsorption by up to 0.04 eV (2.1%), a wider cell (where the site was the same) by 0.010 eV (0.5%), and more held layers by 0.02 eV (0.8%), where the percentages are of those energies' mean size.", "series": ["Thermal ALD on W(110) with B2H6, in which the metal's precursor changes", "Thermal ALD on W(110) from W((CH3)3CN)2(N(CH3)2)2, in which the co-reactant changes", "Thermal ALD from W((CH3)3CN)2(N(CH3)2)2 and B2H6, in which the film or its face changes"], "conditions": "W((CH3)3CN)2(N(CH3)2)2 at 10 Pa for 2 s, then B2H6 at 100 Pa for 10 s, each followed by 5 s in vacuum. Single BH3 units are in equilibrium with larger molecules, which are taken to land as such units with no barrier.", "method": {"slab": "The slab was cut from the crystal at rev-vdW-DF2's lattice (a = 3.172 Å), and is 6.7 Å thick, with its lowest 50% of atoms held.", "dft": "Plane-wave PAW DFT in our DFT code. Each adsorbed fragment and each step was calculated alone on a slab about 11 to 14 Å wide. Learned potentials proposed poses and paths, and rev-vdW-DF2 gave the structures and the adsorbates' harmonic vibrations. r²SCAN+rVV10, optB88-vdW and RPBE are single points on those. optB88-vdW is close kin to rev-vdW-DF2, so their agreement shows little. RPBE has no dispersion, and can leave a molecule unbound on those structures, which acts as a false barrier to its landing, so its kinetics means little for bulky precursors.", "network": "The steps were listed by rule: the loss of each ligand, the scissions of small fragments, chosen transfers of H and of ligands, and the ways to volatile products. A step outside that list may be faster. A metal complex or silane that any of our cycles doses is taken only in the pose in which it lands, even where a step makes it on the face. Some have a form that is lower by 0.2 to about 2 eV, so such a step can be far too slow. A larger ligand breaks down only by the one or two routes that a rough search with the learned potential PET-MAD found easiest, and takes H in one order. That choice matters: for one Ru precursor, adding other cycles' carbon fragments cut the growth 7 to 600 times, and the precursor's own deposition thousands of times.", "rates": "Harmonic transition-state theory, on the adsorbates' own modes less a saddle's lowest, with those under 50 cm⁻¹ raised to that, and ideal gases with their full entropy. There's no tunnelling, and equivalent paths count once. Diffusion and a molecule's landing in its adsorbed state are assumed to have no barrier. An atom joins or leaves a solid, with no barrier, as a bare adatom. On a flat face a lone one usually lies well above the solid, so the last ligand may leave more easily at a real step or island. A metal atom can also do so with one of the face's O, as at a kink, and in a further run with one halogen. Either can give etching, which may or may not be real. Where DFT's layers of a compound film's own elements, or of Al or Zn, gather into islands, atoms also pass straight between those and the solids, which can speed etching as well as growth, though a step's values are a lone adatom's. Other atoms first have to leave theirs.", "simulation": "Our own mean-field rate equations, with 15 sites a nm² and nothing fitted to measurements, ran from the clean face for up to 100 cycles. Residues can go on building up for thousands, so even a growth that isn't marked as still changing may later fall, or stop. By-products never return, one with a metal, Si or B but no C or H leaves no faster than its vapour pressure in that functional allows (where it isn't also a reactant, and the calculated solids and 100 Pa of O2 can make it up; RPBE's is often many powers of ten above the others', and can give false etching), and the face keeps its structure. In a cycle, residues stay on top and block the face, and a solid that their chemical potentials favour is only noted. The precursor was also run by itself, on the steps that all its cycles on this face share, and once more with its metal's carbides, nitrides, oxides and phosphides free to grow and one atomic layer of the film within reach. Any carbon of its own can also become graphite, with no barrier, in a third such run, and in no other. In those three its own O, and its N except on a nitride, are crowded as its other fragments are. No other solid has a surface of its own, so the model can miss the growth of an oxide that ends a real window. The cycles ended sooner only where they repeated exactly, or were very slow to integrate. Any others are marked as still changing if their deposit varied by over 5% plus 0.005 atoms a nm² in the last 30, unless they swing. A swing's mean can depend on the time steps. Si or B that nothing takes up stays adsorbed, so its dose limits itself by assumption. Bare foreign adatoms that are under 1e-20 a site name no solid, unless the face also holds islands of them, or bare carbon chains.", "crowding": "A fragment's binding weakens as in DFT's layers of it, or of one with the same two or more atoms other than H, and steeply beyond the densest, which a small cell can make too sharp for a large ligand. Any other, and NH3, is raised by the layer's spreading pressure times its van der Waals footprint, and if it's volatile by at most its binding. Any attraction in DFT's layers is left out, unless single atoms gather into islands. A gas with a calculated vapour pressure counts as volatile above 1e-4 Pa, a sharp switch that can itself start or stop the growth. Only this cycle's own layers lend their curves, so another cycle on this face may crowd the same fragment differently. A molecule that may lie on top of the layer takes almost no room, so one that evaporates slowly can pile up past a layer. A metal complex's saddle is raised as its reactants are, and any other by the mean of its two sides. There are no hydrogen bonds between unlike species, so NH3 and H2O are hindered too much. In 5678 of our rev-vdW-DF2 calculations of a fragment or a saddle in a layer of another, made after this rule was chosen, the mean rise was 0.52 eV, and 0.80 eV by this rule, whose mean error was 0.50 eV (77% of the rises' mean size). 40% of those layers were of O, CO, Cl or F, and 75% on pure metals. A full layer can jam, since a step's products need their whole size in it, which can give a false lack of growth. Growth can be very sensitive to those sizes: making one residue 7% smaller cut one cycle's a hundredfold, and giving fragments that differ only in H their own sizes, in place of one, moved some onsets by over 200 K, in several functionals alike. The model also assumes that H crowds only H, that bare metal atoms crowd only each other, that a co-reactant's own O, N, halogen, Si, B, Al or Zn species crowd only each other (but for O beside a halide or oxide precursor), and that all the rest crowd each other. In DFT's layers those groups do crowd each other. The assumption stands in for a real layer's defects and for reactions on top of it, so the groups' amounts can add up to more than a real face holds. One further run has a single group. Where a layer was calculated in two cells, and its lone fragment binds more strongly in the wider one than in the narrower, that gain is left out, as is any smaller repulsion. B with one or two H or halogens and no layer of its own is assumed to be crowded as B is, since by its footprint a full layer of B could never leave."}, "checks_against_measurements": ["This model missed our pass mark against published processes (70% of each outcome right, and temperatures within 50 K, better than guessing their median and 75% in order). So did an earlier version, whose cases guided its changes. It ran at its own doses, on flat faces, and is fitted to no case, but wasn't built blind to any. Growth counted, self-limited or not, at any temperature that the paper tried, unless one foreign solid stayed favoured. The figures are rev-vdW-DF2's. Its new cases are too few for a pass. Of 6 processes that grew the metal, it grew it in 3, but all of those are just old cases with one more dose. In 6 that grew an oxide or a nitride, it grew no metal, but nothing else either. For 7 precursors, its temperatures of decomposition were a mean 219 K from the published ones (42% of the absolute temperature; +162 K with its sign), or 120 K (23%; +40 K) if their carbon can become graphite, against 85 K for guessing their median. Many of the published ones are only upper bounds, and one is disputed. On the old cases, which are no test of the changes, it grew the metal in 19 of the 24 that did (RPBE in 4, and rev-vdW-DF2 in 2 if every adsorbate crowds every other), and wrongly in 3 of the 11 that didn't. It was off by 78 K (16%; +58 K) in 18 lowest reported temperatures of growth, against 47 K for guessing, and by 267 K (50%; +255 K) in 8 of decomposition, or 126 K (24%; +37 K) with graphite, against 86 K. Temperatures outside 50 to 650 °C count as those ends, and without graphite 9 of the 15 precursors didn't decompose below 650 °C. Most of the processes that grew the metal burn the ligands of Ru, Rh or Ir, and none confirms the model's growth from a chloride, or of a silicide or an aluminide.", "The model also missed our pass mark on published processes for Co, Cu, Ni, Pt, W and four nitrides, with no silicide or aluminide among them. They were listed beforehand, but the model was then changed after runs on closely related cycles, and a few weren't calculated. In rev-vdW-DF2 it grew the metal in 13 of 15 that did (7 if every adsorbate crowds every other, and 4 in RPBE), though two of those were only a Cu precursor's own decomposition. The count stayed at 13 until more of nitrogen's steps were added, which made it 14, but that came after these results had been seen, so the gain is no test. It grew the metal in just 2 of 12 more that had been set aside as poorer tests. It grew a conducting nitride in 2 of 10 that did, and only from 450 °C. Of 28 that gave an oxide, another nitride or nothing, it wrongly grew the conductor in 11 (4 with that crowding), and nothing in 14. With O₂ or O₃ as the only co-reactant, all 12 processes of Co, Cu, Ni and W really gave oxides, but it gave the metal in 7. It was off by a mean 122 K (23% of the absolute temperature; +89 K with its sign) in 11 lowest reported temperatures of growth, most of all on the nitrides, against 79 K for guessing their median. In 11 temperatures of decomposition, many only bounds and none on Cu or Ni, it was off by 264 K (51%; +264 K), or 135 K (26%; +84 K) with graphite, against 66 K. Those figures count as 650 °C the 2 that didn't grow below that, and the 7 that didn't decompose (1 with graphite).", "Against the tabulated enthalpies of 26 whole reactions of 12 precursors (halides, carbonyls and RuO₄), for each molecule of precursor, the mean absolute error was 1.57 eV (47% of the mean size) in rev-vdW-DF2, 1.59 (47%) in r²SCAN+rVV10, 1.94 (57%) in optB88-vdW and 1.76 (52%) in RPBE. Every one was too far uphill in every method, so the methods' spread doesn't show this error. VASP repeated three of them in all but RPBE, and was a further 0.05 to 0.36 eV uphill (2% to 13% of the error). In rev-vdW-DF2, 93 differences between them of over 0.3 eV (5.1 on average) were 15% off, and 95% had the right sign. So rev-vdW-DF2 missed our pass mark (0.5 eV and 15%). For 3 that burn two precursors' ligands, the mean absolute error was 5.53 eV (8.9% of the mean size) in rev-vdW-DF2, 4.46 (7.1%) in r²SCAN+rVV10, 5.67 (9.1%) in optB88-vdW and 4.88 (7.8%) in RPBE. So rev-vdW-DF2 missed our pass mark (the same).", "Against 15 barriers of small molecules on Ru, Rh, Ir and NiAl, derived from measurements (three are those of functionals that match molecular beams, one of them RPBE), the mean absolute error was 0.41 eV (46% of the mean size) in rev-vdW-DF2, 0.50 (55%) in r²SCAN+rVV10, 0.35 (39%) in optB88-vdW and 0.16 (18%) in RPBE. On average rev-vdW-DF2 put the 7 from the gas 0.56 eV (77%) too low, the 5 splittings on the surface 0.29 eV (31%) too low and the 3 recombinations 0.28 eV (22%) too high. In rev-vdW-DF2, 29 differences between them of over 0.2 eV (0.87 on average) were 58% off, and 86% had the right sign. So rev-vdW-DF2 missed our pass mark (0.2 eV and 25%, with differences under 50% off and 85% right in sign). RPBE met it. Trends between faces are barely tested. No measured case had a halogen, a precursor or a large ligand, or was on Mo or a silicide.", "Against 9 binding energies of H, O and small molecules on Ru, Rh and Ir, derived from measurements, the mean absolute error was 0.33 eV (29% of the mean size) in rev-vdW-DF2, 0.49 (43%) in r²SCAN+rVV10, 0.33 (29%) in optB88-vdW and 0.29 (25%) in RPBE. In rev-vdW-DF2, all of them were too strong. RPBE's error is mostly that of NH₃ and two alkanes, which it binds too weakly or not at all. In rev-vdW-DF2, 7 differences between them of over 0.2 eV (0.61 on average) were 25% off, and 100% had the right sign. So rev-vdW-DF2 missed our pass mark (0.2 eV and 25%, with differences under 50% off and 85% right in sign). Trends between faces are barely tested. No measured case had a halogen, a precursor or a large ligand, or was on Mo or a compound."], "this_network": {"fragments": 82, "steps": {"with a saddle": 117, "with no saddle on their lowest proposed path": 3, "with an estimated top": 2}, "layers": 15}, "how_steps_are_given": "Each functional's list is the reaction energy and the barrier (electronic, in eV), and log10 of the rate constant per second at 200, 300 and 400 °C. All are for the bare face, and count from reactants that lie apart, so crowding changes them. A rate is the constant times each reactant's coverage, and a landing's is for one site at its dose's pressure. The bonds and the prefactor are rev-vdW-DF2's, and the prefactor goes with the electronic barrier at 300 °C. The lists of fastest steps rank only scissions, chosen transfers and desorption, and not additions or most other reverse steps, which may be faster.", "cycle": {"simulation": "rev-vdW-DF2's at 400 °C", "outcome": "no growth of W, with solid B favoured", "route": "A closed route for one unit of film, which doesn't run at any useful rate. It's pieced together from the commonest steps in any of that simulation's cycles, with a preference for taking up a co-reactant and for ordinary by-products.", "net": {"reaction": "W((CH3)3CN)2(N(CH3)2)2(g) + BH3(g) → W(s) + BH2N(CH3)2(g) + HN(CH3)2(g) + 3 C2H4(g) + 2 HCN(g) + 2 H2(g)", "electronic energy, and free energy at 200, 300 and 400 °C with each gas at 1 bar, in eV": {"rev-vdW-DF2": [5.48, -0.21, -1.25, -2.28], "r²SCAN+rVV10": [6.01, 0.31, -0.73, -1.76], "optB88-vdW": [5.54, -0.16, -1.19, -2.23], "RPBE": [3.98, -1.72, -2.76, -3.79]}, "agreement": "The functionals agree on the sign at 300 °C, where they differ by up to 2.03 eV, or 137% of its mean size.", "by_other_methods": {"about": "Enthalpy at 298 K, partly from measurement. The gases and the solid's free atoms are in each method, in Gaussians, with rev-vdW-DF2's vibrations. The atoms condense by their elements' measured enthalpies of sublimation (CRC Handbook, 2000), and a compound forms from its elements in rev-vdW-DF2. It has no spin–orbit coupling, whose lowering of a heavy atom would put deposition further downhill. No rate or simulation uses it. Against the tabulated enthalpies of 12 reductions of gaseous halides and oxides by H₂, the mean absolute error was 0.46 eV (20% of the mean size) in ωB97M-V, 0.55 (23%) in ωB97M(2) and 0.35 (15%) in CCSD(T). So ωB97M-V missed our pass mark (0.5 eV and 15%). On the 26 reactions by which the slabs' methods were checked, the mean absolute error was 0.72 eV (21% of the mean size) in ωB97M-V, 0.85 (25%) in ωB97M(2) and 0.32 (9.4%) in CCSD(T). On the 3 that burn ligands, the mean absolute error was 1.68 eV (2.7% of the mean size) in ωB97M-V, 1.68 (2.7%) in ωB97M(2) and 0.32 (2.1%) in CCSD(T) (on the 1 that gave a value). No scored case had Rh or Ir.", "enthalpy_at_25_°C_eV": {"ωB97M-V": 3.91, "ωB97M(2)": 4.88}}}, "doses": [{"dose": "W((CH3)3CN)2(N(CH3)2)2", "sum": "W((CH3)3CN)2(N(CH3)2)2(g) + 4 B* → W(s) + BH2N(CH3)2(g) + HN(CH3)2(g) + 2 HCN(g) + 2 H2(g) + 3 BH3(g) + 3 C2*", "steps": [{"step": "W((CH3)3CN)2(N(CH3)2)2(g) → W((CH3)3CN)2(N(CH3)2)2*", "rev-vdW-DF2": [-4.58, 0.0, 3.6, 3.6, 3.5], "r²SCAN+rVV10": [-5.2, 0.0, 3.6, 3.6, 3.5], "optB88-vdW": [-4.61, 0.0, 3.6, 3.6, 3.5], "RPBE": [-0.61, 0.0, -0.2, -1.4, -2.1]}, {"step": "W((CH3)3CN)2(N(CH3)2)2* → W((CH3)3CN)2(N(CH3)2)* + N(CH3)2*", "rev-vdW-DF2": [-0.97, 0.19, 12.0, 12.3, 12.5], "r²SCAN+rVV10": [-1.11, 0.18, 12.1, 12.4, 12.6], "optB88-vdW": [-0.86, 0.2, 11.9, 12.2, 12.5], "RPBE": [-1.41, 0.0, 13.0, 13.1, 13.1], "bonds_at_the_saddle": "W–N 3.57 Å", "log10_prefactor": 14.0}, {"step": "W((CH3)3CN)2(N(CH3)2)* → W((CH3)3CN)(N(CH3)2)* + (CH3)3CN*", "rev-vdW-DF2": [-1.21, 2.3, 4.1, 5.3], "r²SCAN+rVV10": [-1.32, 2.3, 4.1, 5.4], "optB88-vdW": [-1.2, 1.1, 1.4, 3.3, 4.7], "RPBE": [-1.25, 1.58, -3.8, -0.9, 1.1], "bonds_at_the_saddle": "W–N 2.63 Å", "log10_prefactor": 13.0}, {"step": "W((CH3)3CN)(N(CH3)2)* → W(N(CH3)2)* + (CH3)3CN*", "rev-vdW-DF2": [0.12, 0.59, 6.5, 7.6, 8.3], "r²SCAN+rVV10": [0.09, 0.55, 7.0, 8.0, 8.7], "optB88-vdW": [0.19, 0.66, 5.8, 7.0, 7.8], "RPBE": [0.27, 0.79, 4.4, 5.8, 6.8], "bonds_at_the_saddle": "W–C 2.60 Å", "log10_prefactor": 12.8}, {"step": "(CH3)3CN* → CH3C(CH2)(CH3)N* + H*", "times": "2", "rev-vdW-DF2": [-0.32, 0.85, 5.2, 6.5, 7.4], "r²SCAN+rVV10": [-0.48, 0.87, 5.0, 6.4, 7.3], "optB88-vdW": [-0.18, 0.95, 4.1, 5.6, 6.7], "RPBE": [-0.12, 0.98, 3.8, 5.3, 6.4], "bonds_at_the_saddle": "C–H 1.56 Å", "log10_prefactor": 14.0}, {"step": "CH3C(CH2)(CH3)N* → CH3C(CH3)N* + CH2*", "times": "2", "rev-vdW-DF2": [-0.38, 0.55, 8.2, 9.2, 9.8], "r²SCAN+rVV10": [-0.45, 0.53, 8.4, 9.3, 9.9], "optB88-vdW": [-0.34, 0.59, 7.8, 8.8, 9.5], "RPBE": [-0.37, 0.59, 7.7, 8.7, 9.5], "bonds_at_the_saddle": "C–C 2.09 Å", "log10_prefactor": 14.0}, {"step": "CH3C(CH3)N* → CH3C(CH2)N* + H*", "times": "2", "rev-vdW-DF2": [-0.7, 0.57, 8.0, 8.9, 9.5], "r²SCAN+rVV10": [-0.9, 0.59, 7.8, 8.7, 9.3], "optB88-vdW": [-0.58, 0.65, 7.2, 8.2, 8.9], "RPBE": [-0.59, 0.64, 7.3, 8.3, 9.0], "bonds_at_the_saddle": "C–H 1.54 Å", "log10_prefactor": 13.9}, {"step": "CH3C(CH2)N* → CH3C(CH)N* + H*", "times": "2", "rev-vdW-DF2": [-0.54, 0.35, 10.4, 10.9, 11.2], "r²SCAN+rVV10": [-0.64, 0.35, 10.4, 10.9, 11.3], "optB88-vdW": [-0.54, 0.39, 10.0, 10.6, 11.0], "RPBE": [-0.55, 0.37, 10.2, 10.7, 11.1], "bonds_at_the_saddle": "C–H 1.53 Å", "log10_prefactor": 14.0}, {"step": "CH3C(CH)N* → CH3CN* + CH*", "times": "2", "rev-vdW-DF2": [-0.93, 0.64, 7.1, 8.2, 8.9], "r²SCAN+rVV10": [-1.23, 0.55, 8.1, 9.0, 9.6], "optB88-vdW": [-0.84, 0.73, 6.1, 7.3, 8.2], "RPBE": [-0.96, 0.71, 6.3, 7.6, 8.4], "bonds_at_the_saddle": "C–C 1.91 Å", "log10_prefactor": 13.8}, {"step": "CH3CN* → CH2CN* + H*", "times": "2", "rev-vdW-DF2": [0.31, 0.92, 4.6, 6.1, 7.1], "r²SCAN+rVV10": [0.25, 0.96, 4.1, 5.7, 6.8], "optB88-vdW": [0.38, 1.0, 3.7, 5.4, 6.5], "RPBE": [0.41, 1.05, 3.2, 4.9, 6.1], "bonds_at_the_saddle": "C–H 1.59 Å", "log10_prefactor": 14.1}, {"step": "CH2CN* → CHCN* + H*", "times": "2", "rev-vdW-DF2": [-0.27, 0.78, 6.0, 7.2, 8.1], "r²SCAN+rVV10": [-0.45, 0.71, 6.8, 7.9, 8.6], "optB88-vdW": [-0.16, 0.89, 4.8, 6.2, 7.2], "RPBE": [-0.13, 0.92, 4.5, 6.0, 7.0], "bonds_at_the_saddle": "C–H 1.43 Å", "log10_prefactor": 14.1}, {"step": "CHCN* → CN* + CH*", "times": "2", "rev-vdW-DF2": [-1.27, 0.35, 9.8, 10.4, 10.8], "r²SCAN+rVV10": [-1.48, 0.36, 9.7, 10.3, 10.8], "optB88-vdW": [-1.31, 0.33, 10.0, 10.6, 11.0], "RPBE": [-1.34, 0.35, 9.8, 10.4, 10.8], "bonds_at_the_saddle": "C–C 1.94 Å", "log10_prefactor": 13.5}, {"step": "CH2* → CH* + H*", "times": "2", "rev-vdW-DF2": [-0.88, 0.18, 11.9, 12.1, 12.2], "r²SCAN+rVV10": [-1.08, 0.09, 12.8, 12.9, 12.9], "optB88-vdW": [-0.86, 0.22, 11.4, 11.7, 11.9], "RPBE": [-0.92, 0.15, 12.2, 12.3, 12.5], "bonds_at_the_saddle": "C–H 1.46 Å", "log10_prefactor": 13.7}, {"step": "CH* → C* + H*", "times": "6", "rev-vdW-DF2": [0.11, 1.28, 0.6, 2.8, 4.4], "r²SCAN+rVV10": [0.01, 1.27, 0.7, 2.9, 4.4], "optB88-vdW": [0.17, 1.33, 0.1, 2.3, 4.0], "RPBE": [0.25, 1.32, 0.2, 2.5, 4.1], "bonds_at_the_saddle": "C–H 1.58 Å", "log10_prefactor": 14.1}, {"step": "W(N(CH3)2)* + H* → W* + HN(CH3)2*", "note": "Its top is the highest of several saddles.", "rev-vdW-DF2": [0.62, 1.22, -0.9, 1.7, 3.5], "r²SCAN+rVV10": [0.69, 1.3, -1.7, 1.0, 2.9], "optB88-vdW": [0.58, 1.19, -0.5, 2.0, 3.7], "RPBE": [0.43, 0.99, 1.6, 3.7, 5.2], "bonds_at_the_saddle": "W–N 2.80 Å, N–H 1.04 Å", "log10_prefactor": 12.4}, {"step": "HN(CH3)2* → HN(CH3)2(g)", "rev-vdW-DF2": [1.4, 1.4, 3.0, 5.4, 7.0], "r²SCAN+rVV10": [1.57, 1.57, 1.2, 3.9, 5.8], "optB88-vdW": [1.43, 1.43, 2.7, 5.1, 6.8], "RPBE": [0.56, 0.56, 11.9, 12.7, 13.1], "log10_prefactor": 17.7}, {"step": "CN* + H* → HCN*", "times": "2", "rev-vdW-DF2": [0.06, 1.25, 0.4, 2.7, 4.3], "r²SCAN+rVV10": [0.16, 1.4, -1.2, 1.3, 3.2], "optB88-vdW": [0.03, 1.25, 0.4, 2.7, 4.3], "RPBE": [0.04, 1.28, 0.0, 2.4, 4.1], "bonds_at_the_saddle": "C–H 1.61 Å", "log10_prefactor": 13.6}, {"step": "HCN* → HCN(g)", "times": "2", "rev-vdW-DF2": [3.62, 3.62, -20.9, -14.3, -9.6], "r²SCAN+rVV10": [4.06, 4.06, -25.6, -18.1, -12.9], "optB88-vdW": [3.44, 3.44, -19.0, -12.7, -8.3], "RPBE": [2.87, 2.87, -12.9, -7.7, -4.0], "log10_prefactor": 17.5}, {"step": "B* + H* → BH*", "times": "4", "rev-vdW-DF2": [-0.01, 0.52, 7.8, 8.7, 9.4], "r²SCAN+rVV10": [0.14, 0.57, 7.3, 8.3, 9.1], "optB88-vdW": [-0.07, 0.55, 7.5, 8.5, 9.2], "RPBE": [-0.05, 0.53, 7.7, 8.6, 9.3], "bonds_at_the_saddle": "B–H 1.79 Å", "log10_prefactor": 13.3}, {"step": "BH* + H* → BH2*", "times": "4", "rev-vdW-DF2": [0.02, 0.39, 8.9, 9.6, 10.1], "r²SCAN+rVV10": [0.06, 0.43, 8.4, 9.2, 9.8], "optB88-vdW": [0.02, 0.41, 8.7, 9.5, 10.0], "RPBE": [0.06, 0.4, 8.8, 9.5, 10.1], "bonds_at_the_saddle": "B–H 1.79 Å", "log10_prefactor": 13.1}, {"step": "N(CH3)2* + BH2* → BH2N(CH3)2*", "rev-vdW-DF2": [-0.36, 0.8, 4.2, 5.7, 6.8], "r²SCAN+rVV10": [-0.26, 0.93, 2.8, 4.6, 5.8], "optB88-vdW": [-0.37, 0.77, 4.5, 6.0, 7.0], "RPBE": [-0.38, 0.72, 5.0, 6.4, 7.4], "bonds_at_the_saddle": "B–N 2.38 Å", "log10_prefactor": 12.7}, {"step": "BH2N(CH3)2* → BH2N(CH3)2(g)", "rev-vdW-DF2": [2.74, 2.74, -10.7, -5.6, -2.1], "r²SCAN+rVV10": [3.13, 3.13, -14.9, -9.1, -5.1], "optB88-vdW": [2.58, 2.58, -9.0, -4.3, -1.0], "RPBE": [1.59, 1.59, 1.5, 4.4, 6.4], "log10_prefactor": 18.4}, {"step": "BH2* + H* → BH3*", "times": "3", "rev-vdW-DF2": [0.22, 0.62, 6.4, 7.5, 8.4], "r²SCAN+rVV10": [0.39, 0.73, 5.2, 6.6, 7.5], "optB88-vdW": [0.18, 0.6, 6.6, 7.7, 8.5], "RPBE": [0.26, 0.59, 6.7, 7.8, 8.6], "bonds_at_the_saddle": "B–H 1.72 Å", "log10_prefactor": 13.0}, {"step": "BH3* → BH3(g)", "times": "3", "rev-vdW-DF2": [3.16, 3.16, -16.4, -10.6, -6.5], "r²SCAN+rVV10": [3.47, 3.47, -19.7, -13.3, -8.8], "optB88-vdW": [2.96, 2.96, -14.2, -8.8, -5.0], "RPBE": [2.64, 2.64, -10.9, -6.1, -2.7], "log10_prefactor": 17.2}, {"step": "2 C* → C2*", "times": "3", "rev-vdW-DF2": [-0.17, 1.71, -4.8, -1.7, 0.5], "r²SCAN+rVV10": [-0.07, 1.87, -6.5, -3.1, -0.7], "optB88-vdW": [-0.24, 1.65, -4.1, -1.1, 1.0], "RPBE": [-0.37, 1.5, -2.5, 0.2, 2.2], "bonds_at_the_saddle": "C–C 2.04 Å", "log10_prefactor": 13.4}, {"step": "2 H* → H2*", "times": "2", "rev-vdW-DF2": [1.03, 1.07, 2.5, 4.6, 6.0], "r²SCAN+rVV10": [1.21, 1.23, 0.6, 3.0, 4.8], "optB88-vdW": [1.0, 1.05, 2.8, 4.7, 6.1], "RPBE": [1.06, 2.7, 4.7, 6.1], "bonds_at_the_saddle": "H–H 1.05 Å", "log10_prefactor": 14.0}, {"step": "H2* → H2(g)", "times": "2", "rev-vdW-DF2": [0.43, 0.43, 10.3, 11.0, 11.5], "r²SCAN+rVV10": [0.58, 0.58, 8.8, 9.7, 10.4], "optB88-vdW": [0.37, 0.37, 11.0, 11.5, 11.9], "RPBE": [0.25, 0.25, 12.2, 12.6, 12.8], "log10_prefactor": 14.8}, {"step": "W* → W(s)", "reaction_energy_eV": {"rev-vdW-DF2": -1.3, "r²SCAN+rVV10": -1.36, "optB88-vdW": -1.22, "RPBE": -1.2}}]}, {"dose": "B2H6", "sum": "4 BH3(g) + 3 C2* → 3 C2H4(g) + 4 B*", "steps": [{"step": "BH3(g) → BH3*", "times": "4", "rev-vdW-DF2": [-3.16, 0.0, 0.8, 2.4, 3.6], "r²SCAN+rVV10": [-3.47, 0.0, 0.1, 1.9, 3.2], "optB88-vdW": [-2.96, 0.0, 1.4, 2.9, 4.0], "RPBE": [-2.64, 0.0, 1.3, 2.9, 4.0]}, {"step": "BH3* → BH2* + H*", "times": "4", "rev-vdW-DF2": [-0.22, 0.4, 10.1, 10.7, 11.2], "r²SCAN+rVV10": [-0.39, 0.34, 10.6, 11.2, 11.6], "optB88-vdW": [-0.18, 0.41, 9.8, 10.5, 11.0], "RPBE": [-0.26, 0.33, 10.7, 11.3, 11.7], "bonds_at_the_saddle": "B–H 1.72 Å", "log10_prefactor": 14.2}, {"step": "BH2* → BH* + H*", "times": "4", "rev-vdW-DF2": [-0.02, 0.37, 9.6, 10.2, 10.7], "r²SCAN+rVV10": [-0.06, 0.37, 9.6, 10.2, 10.6], "optB88-vdW": [-0.02, 0.38, 9.5, 10.1, 10.5], "RPBE": [-0.06, 0.34, 9.9, 10.5, 10.9], "bonds_at_the_saddle": "B–H 1.79 Å", "log10_prefactor": 13.5}, {"step": "BH* → B* + H*", "times": "4", "rev-vdW-DF2": [0.01, 0.53, 7.6, 8.5, 9.1], "r²SCAN+rVV10": [-0.14, 0.42, 8.7, 9.4, 9.9], "optB88-vdW": [0.07, 0.62, 6.7, 7.7, 8.4], "RPBE": [0.05, 0.58, 7.0, 8.0, 8.7], "bonds_at_the_saddle": "B–H 1.79 Å", "log10_prefactor": 13.1}, {"step": "C2* + H* → CHC*", "times": "3", "rev-vdW-DF2": [0.15, 1.16, 1.2, 3.4, 4.9], "r²SCAN+rVV10": [0.28, 1.31, -0.4, 2.0, 3.7], "optB88-vdW": [0.13, 1.17, 1.1, 3.3, 4.8], "RPBE": [0.12, 1.2, 0.8, 3.0, 4.6], "bonds_at_the_saddle": "C–H 1.61 Å", "log10_prefactor": 13.6}, {"step": "CHC* + H* → C2H2*", "times": "3", "rev-vdW-DF2": [0.01, 1.15, 1.4, 3.6, 5.1], "r²SCAN+rVV10": [0.11, 1.32, -0.4, 2.1, 3.8], "optB88-vdW": [-0.02, 1.16, 1.4, 3.5, 5.0], "RPBE": [-0.02, 1.19, 1.0, 3.2, 4.8], "bonds_at_the_saddle": "C–H 1.66 Å", "log10_prefactor": 13.7}, {"step": "C2H2* + H* → CH2CH*", "times": "3", "rev-vdW-DF2": [1.31, 1.4, -2.4, 0.3, 2.2], "r²SCAN+rVV10": [1.52, 1.56, -4.1, -1.1, 1.0], "optB88-vdW": [1.26, 1.39, -2.2, 0.4, 2.3], "RPBE": [1.32, 1.41, -2.5, 0.2, 2.1], "bonds_at_the_saddle": "C–H 1.23 Å", "log10_prefactor": 12.6}, {"step": "CH2CH* + H* → C2H4*", "times": "3", "rev-vdW-DF2": [0.65, 0.96, 3.0, 4.8, 6.0], "r²SCAN+rVV10": [0.75, 1.08, 1.7, 3.7, 5.2], "optB88-vdW": [0.61, 0.95, 3.1, 4.8, 6.1], "RPBE": [0.62, 0.96, 2.9, 4.7, 6.0], "bonds_at_the_saddle": "C–H 1.65 Å", "log10_prefactor": 13.2}, {"step": "C2H4* → C2H4(g)", "times": "3", "rev-vdW-DF2": [1.88, 1.88, -3.1, 0.4, 2.8], "r²SCAN+rVV10": [2.23, 2.23, -6.9, -2.7, 0.2], "optB88-vdW": [1.7, 1.7, -1.3, 1.9, 4.1], "RPBE": [1.05, 1.05, 5.6, 7.6, 9.0], "log10_prefactor": 16.9}]}]}, "competing_reactions": {"fastest_steps_of_each_reactant_and_ligand": {"W((CH3)3CN)2(N(CH3)2)2*": [{"step": "W((CH3)3CN)2(N(CH3)2)2* → W((CH3)3CN)2(N(CH3)2)* + N(CH3)2*", "values": "as above"}, {"step": "W((CH3)3CN)2(N(CH3)2)2* → W(CH3C(CH2)(CH3)N)((CH3)3CN)(N(CH3)2)2* + H*", "rev-vdW-DF2": [-0.68, 0.55, 8.5, 9.3, 9.8], "r²SCAN+rVV10": [-0.81, 0.58, 8.1, 9.0, 9.6], "optB88-vdW": [-0.56, 0.64, 7.5, 8.5, 9.2], "RPBE": [-0.55, 0.68, 7.1, 8.2, 8.9], "bonds_at_the_saddle": "C–H 1.51 Å", "log10_prefactor": 14.1}, {"step": "W((CH3)3CN)2(N(CH3)2)2* → W((CH3)3CN)2(CH3NCH2)(N(CH3)2)* + H*", "rev-vdW-DF2": [-1.07, 0.54, 8.3, 9.1, 9.7], "r²SCAN+rVV10": [-1.29, 0.51, 8.5, 9.3, 9.8], "optB88-vdW": [-0.92, 0.7, 6.6, 7.7, 8.5], "RPBE": [-1.03, 0.88, 4.7, 6.1, 7.1], "bonds_at_the_saddle": "C–H 1.54 Å", "log10_prefactor": 13.8}, {"step": "W((CH3)3CN)2(N(CH3)2)2* → W((CH3)3CN)2(N(CH3)2)2(g)", "rev-vdW-DF2": [4.58, 4.58, -25.4, -16.9, -10.9], "r²SCAN+rVV10": [5.2, 5.2, -32.0, -22.3, -15.5], "optB88-vdW": [4.61, 4.61, -25.8, -17.2, -11.1], "RPBE": [0.61, 0.61, 13.0, 13.1, 13.1], "log10_prefactor": 23.4}], "BH3*": [{"step": "BH3* → BH2* + H*", "values": "as above"}, {"step": "BH3* → BH3(g)", "values": "as above"}], "(CH3)3CN*": [{"step": "(CH3)3CN* → CH3C(CH2)(CH3)N* + H*", "values": "as above"}], "N(CH3)2*": [{"step": "N(CH3)2* → CH3NCH2* + H*", "rev-vdW-DF2": [-0.93, 0.49, 8.7, 9.4, 9.9], "r²SCAN+rVV10": [-1.16, 0.49, 8.6, 9.3, 9.8], "optB88-vdW": [-0.8, 0.57, 7.8, 8.7, 9.3], "RPBE": [-0.86, 0.54, 8.1, 8.9, 9.5], "bonds_at_the_saddle": "C–H 1.47 Å", "log10_prefactor": 13.7}]}, "the_precursor_alone": {"about": "One dose and purge of the precursor on the clean face at 400 °C, in rev-vdW-DF2's simulation.", "gases_given_off_less_taken_up_per_nm2": {"H2(g)": 11, "W((CH3)3CN)2(N(CH3)2)2(g)": -0.76, "N2(g)": 0.04, "CH3C(CH2)CH3(g)": 0.0084}, "left_on_each_nm2": {"C2*": 4.5, "N*": 2.9, "C*": 0.061}, "one_of_its_routes": "W((CH3)3CN)2(N(CH3)2)2(g) → W(s) + 15 H2(g) + 6 C2* + 4 N*", "steps": [{"step": "W((CH3)3CN)2(N(CH3)2)2(g) → W((CH3)3CN)2(N(CH3)2)2*", "values": "as above"}, {"step": "W((CH3)3CN)2(N(CH3)2)2* → W((CH3)3CN)2(N(CH3)2)* + N(CH3)2*", "values": "as above"}, {"step": "W((CH3)3CN)2(N(CH3)2)* → W((CH3)3CN)2* + N(CH3)2*", "rev-vdW-DF2": [-0.44, 0.96, 2.8, 4.5, 5.7], "r²SCAN+rVV10": [-0.4, 2.3, 4.1, 5.3], "optB88-vdW": [-0.46, 1.0, 2.4, 4.1, 5.4], "RPBE": [-0.55, 1.39, -1.8, 0.7, 2.5], "bonds_at_the_saddle": "W–N 2.59 Å", "log10_prefactor": 12.9}, {"step": "W((CH3)3CN)2* → W(CH3C(CH2)(CH3)N)((CH3)3CN)* + H*", "rev-vdW-DF2": [-0.76, 0.68, 6.2, 7.1, 7.8], "r²SCAN+rVV10": [-1.08, 0.5, 8.2, 8.8, 9.2], "optB88-vdW": [-0.46, 0.98, 3.1, 4.5, 5.6], "RPBE": [0.06, 1.5, -2.4, 0.0, 1.7], "bonds_at_the_saddle": "C–H 1.41 Å", "log10_prefactor": 13.2}, {"step": "W(CH3C(CH2)(CH3)N)((CH3)3CN)* → W((CH3)3CN)* + CH3C(CH2)(CH3)N*", "rev-vdW-DF2": [-0.15, 0.86, 5.2, 6.9, 8.0], "r²SCAN+rVV10": [-0.23, 3.6, 5.5, 6.9], "optB88-vdW": [-0.17, 0.74, 6.5, 7.9, 8.9], "RPBE": [-0.37, 0.4, 10.2, 10.9, 11.5], "bonds_at_the_saddle": "W–C 3.19 Å", "log10_prefactor": 14.5}, {"step": "W((CH3)3CN)* → W(CH3C(CH2)(CH3)N)* + H*", "rev-vdW-DF2": [-0.2, 0.68, 6.5, 7.6, 8.3], "r²SCAN+rVV10": [-0.3, 0.7, 6.3, 7.4, 8.2], "optB88-vdW": [-0.15, 0.75, 5.8, 7.0, 7.8], "RPBE": [-0.17, 0.72, 6.1, 7.2, 8.0], "bonds_at_the_saddle": "C–H 1.49 Å", "log10_prefactor": 13.5}, {"step": "W(CH3C(CH2)(CH3)N)* → W* + CH3C(CH2)(CH3)N*", "rev-vdW-DF2": [-0.29, 0.15, 11.0, 11.3, 11.5], "r²SCAN+rVV10": [-0.36, 0.14, 11.1, 11.4, 11.6], "optB88-vdW": [-0.22, 0.16, 10.8, 11.1, 11.4], "RPBE": [-0.25, 0.21, 10.4, 10.8, 11.0], "bonds_at_the_saddle": "W–C 2.58 Å", "log10_prefactor": 12.6}, {"step": "CH3C(CH2)(CH3)N* → CH3C(CH3)N* + CH2*", "times": "2", "values": "as above"}, {"step": "CH3C(CH3)N* → CH3C(CH2)N* + H*", "times": "2", "values": "as above"}, {"step": "CH3C(CH2)N* → CH3C(CH)N* + H*", "times": "2", "values": "as above"}, {"step": "CH3C(CH)N* → CH3CN* + CH*", "times": "2", "values": "as above"}, {"step": "N(CH3)2* → CH3NCH2* + H*", "times": "2", "values": "as above"}, {"step": "CH3NCH2* → CH3NCH* + H*", "times": "2", "rev-vdW-DF2": [-0.7, 0.27, 11.2, 11.6, 11.9], "r²SCAN+rVV10": [-0.89, 0.28, 11.1, 11.5, 11.8], "optB88-vdW": [-0.64, 0.3, 11.0, 11.4, 11.7], "RPBE": [-0.67, 0.29, 11.0, 11.4, 11.7], "bonds_at_the_saddle": "C–H 1.63 Å", "log10_prefactor": 14.0}, {"step": "CH3NCH* → CH3N* + CH*", "times": "2", "rev-vdW-DF2": [-1.26, 0.59, 7.2, 8.2, 8.9], "r²SCAN+rVV10": [-1.36, 0.69, 6.2, 7.4, 8.2], "optB88-vdW": [-1.29, 0.53, 7.8, 8.7, 9.4], "RPBE": [-1.3, 0.57, 7.4, 8.4, 9.1], "bonds_at_the_saddle": "C–N 2.00 Å", "log10_prefactor": 13.4}, {"step": "CH3CN* → CH2CN* + H*", "times": "2", "values": "as above"}, {"step": "CH2CN* → CHCN* + H*", "times": "2", "values": "as above"}, {"step": "CHCN* → CN* + CH*", "times": "2", "values": "as above"}, {"step": "CH3N* → CH2N* + H*", "times": "2", "rev-vdW-DF2": [-0.19, 0.52, 8.1, 8.8, 9.3], "r²SCAN+rVV10": [-0.3, 0.49, 8.4, 9.1, 9.6], "optB88-vdW": [-0.13, 0.6, 7.2, 8.1, 8.7], "RPBE": [-0.11, 0.62, 7.0, 7.9, 8.6], "bonds_at_the_saddle": "C–H 1.56 Å", "log10_prefactor": 13.4}, {"step": "CH2N* → HCN* + H*", "times": "2", "rev-vdW-DF2": [-0.84, 0.38, 10.5, 10.9, 11.3], "r²SCAN+rVV10": [-1.12, 0.27, 11.6, 11.9, 12.1], "optB88-vdW": [-0.72, 0.49, 9.3, 10.0, 10.5], "RPBE": [-0.79, 0.45, 9.7, 10.3, 10.7], "bonds_at_the_saddle": "C–H 1.45 Å", "log10_prefactor": 14.3}, {"step": "HCN* → CH* + N*", "times": "2", "rev-vdW-DF2": [-0.8, 0.97, 3.3, 5.0, 6.3], "r²SCAN+rVV10": [-0.92, 1.04, 2.6, 4.5, 5.8], "optB88-vdW": [-0.84, 0.92, 3.9, 5.5, 6.7], "RPBE": [-0.83, 0.98, 3.2, 5.0, 6.2], "bonds_at_the_saddle": "C–N 2.00 Å", "log10_prefactor": 13.6}, {"step": "CN* → C* + N*", "times": "2", "rev-vdW-DF2": [-0.63, 1.5, -2.3, 0.4, 2.3], "r²SCAN+rVV10": [-0.75, 1.57, -3.1, -0.3, 1.8], "optB88-vdW": [-0.63, 1.48, -2.1, 0.6, 2.5], "RPBE": [-0.54, 1.49, -2.2, 0.5, 2.4], "bonds_at_the_saddle": "C–N 1.85 Å", "log10_prefactor": 13.6}, {"step": "CH2* → CH* + H*", "times": "2", "values": "as above"}, {"step": "CH* → C* + H*", "times": "10", "values": "as above"}, {"step": "2 C* → C2*", "times": "6", "values": "as above"}, {"step": "2 H* → H2*", "times": "15", "values": "as above"}, {"step": "H2* → H2(g)", "times": "15", "values": "as above"}, {"step": "W* → W(s)", "values": "as above"}]}, "by_thermodynamics": {"about": "Each reactant's most favourable overall reaction by itself or with the film, whatever its rate, among the calculated solids and this network's gases, by rev-vdW-DF2's free energy at 300 °C.", "W((CH3)3CN)2(N(CH3)2)2": {"reaction": "19 W(s) + W((CH3)3CN)2(N(CH3)2)2(g) → 4 W2N(s) + 12 WC(s) + 15 H2(g)", "electronic energy, and free energy at 200, 300 and 400 °C with each gas at 1 bar, in eV": {"rev-vdW-DF2": [-3.32, -14.01, -15.5, -17.01], "r²SCAN+rVV10": [-1.7, -12.39, -13.88, -15.39], "optB88-vdW": [-2.78, -13.46, -14.96, -16.47], "RPBE": [2.72, -7.97, -9.46, -10.97]}, "agreement": "The functionals agree on the sign at 300 °C, where they differ by up to 6.04 eV, or 45% of its mean size."}, "B2H6": {"reaction": "4 W(s) + B2H6(g) → 2 W2B(s) + 3 H2(g)", "electronic energy, and free energy at 200, 300 and 400 °C with each gas at 1 bar, in eV": {"rev-vdW-DF2": [-1.68, -3.09, -3.31, -3.54], "r²SCAN+rVV10": [-1.57, -2.99, -3.21, -3.43], "optB88-vdW": [-1.29, -2.7, -2.92, -3.15], "RPBE": [-1.29, -2.71, -2.93, -3.15]}, "agreement": "The functionals agree on the sign at 300 °C, where they differ by up to 0.39 eV, or 13% of its mean size."}}, "decomposition_in_the_gas": {"method": "Single points in Gaussian bases in our DFT code, on PBE0-D3(BJ) structures, for the single steps that a search with the learned potential OrbMol-v2 found likeliest. Saddles have transition-state theory's rates, and bonds that break without one a ceiling, from rejoining at every collision. The rates are for 10 Pa of the vapour in 100 Pa of N2, and are forward ones alone, so less is lost where the products rejoin. Surfaces, chains and routes of several steps aren't counted, and can be far faster. Against 5 measured rates of silanes' and aluminium alkyls' eliminations at high pressure, the rates were off by a mean factor of 18.1 in ωB97M-V, 19.8 in PBE0-D3(BJ) and 86.0 in r²SCAN-D4. As free-energy barriers, in ωB97M-V, 8 differences between them of over 0.2 eV (0.68 on average) were 29% off, and 100% had the right sign. So ωB97M-V missed our pass mark (tenfold, with differences under 50% off and 85% right in sign). No transition metal's rate was checked, nor the slowing at low pressure. These rates aren't in the simulation.", "W((CH3)3CN)2(N(CH3)2)2": {"fastest_at_400_°C": "W((CH3)3CN)2(N(CH3)2)2 → W((CH3)3CN)2(CH3NCH2) + HN(CH3)2", "log10 of the calculated channels' forward rate per second at 200, 300 and 400 °C": {"ωB97M-V": [-10.3, -5.3, -1.9], "PBE0-D3(BJ)": [-10.3, -5.1, -1.4], "r²SCAN-D4": [-8.5, -3.5, -0.1], "ωB97M(2)": [-10.2, -5.3, -1.8]}}, "B2H6": {"fastest_at_400_°C": "BH3 → BH + H2", "doubts": ["These are the rates of the route through single BH3 alone, and neither the vapour's rate nor a ceiling on it: at 300 °C it's mostly oligomers, which may decompose far faster by themselves.", "The splitting of B2H6 isn't counted as decomposition. In ωB97M-V, under 0.1% of the formula units in 10 Pa are single BH3 at 100 °C, and 12.3% at 400 °C. The total lacks their reactions with each other, and the oligomers' own channels."], "log10 of the calculated channels' forward rate per second at 200, 300 and 400 °C": {"ωB97M-V": [-31.9, -23.5, -17.6], "PBE0-D3(BJ)": [-34.6, -25.7, -19.4], "r²SCAN-D4": [-33.9, -25.1, -19.0], "ωB97M(2)": [-32.9, -24.3, -18.2], "CCSD(T)": [-30.6, -22.4, -16.6]}}}}, "simulated_growth": {"about": "Simulated every 25 °C. Growth is the metal's atoms a nm² in the last cycle, and counts from 0.15. It's unlimited, as in chemical vapour deposition, if it's over 30 or if a dose of the precursor by itself still deposits over a quarter as much after 200 to 1,900 s of it, on the shared steps, which lack any traps or routes that this cycle's add. That deposit may then still be changing, by tenfold or more. What one reactant deposits otherwise is named at about that share, and etching is a net loss of the metal. Such rates assume an endless supply of gas. Self-limited growth needn't be saturated, since the cycle may clear the residues that stop a reactant by itself. A window is where growth is self-limited, the metal's share of the deposit is within 9 at.% of the film's, the precursor doesn't go on depositing with its residues, and no foreign solid is named. One is named only if it's favoured at the end of every dose (in unlimited growth, of the precursor's), among the elements and the incomplete set of compounds, nearly all binary, that were calculated. The face also has to hold over one atom a nm² of each of its foreign elements, even if only in whole ligands, so a solid may be favoured within a window too. Of several, the one that gains most for each of its atoms is named, though another may be more stable. All four functionals put every checked deposition from a halide, a carbonyl or RuO4 too far uphill, by about half of its enthalpy's mean size, so a lack of growth, or etching, may be false even where they agree.", "doubt": "The precursor's carbon has no sink in the model's main runs, so any that stays shuts the face, and limits the growth by assumption. A lack of deposition by the precursor alone, or a window's upper end, is therefore no sign that it's stable. In the other limit, if its carbon can also become graphite with no barrier, which may be too easy, the precursor alone first goes on depositing at 450 °C in rev-vdW-DF2. Only bare C atoms and chains become graphite, so any other fragments can jam the face, and delay that by over 100 K.", "rev-vdW-DF2": {"outcomes": {"50 to 125 °C": "no growth of W, with solid BN favoured", "150 to 650 °C": "no growth of W, with solid B favoured"}, "°C": [100, 150, 200, 250, 300, 350, 400], "W in a cycle": [0, 0, 0, 0, 0, 0, 0], "W from the precursor alone, with no sink for its carbon": [0, 0, 0, 0, 0, 0, 0], "W from the precursor alone, if its residues can form solids, and its carbon graphite, with no barrier": [0, 0, 0, 0, 0, 0, 0.022], "C left in broken ligands by its first dose": [12, 12, 11, 10, 10, 9.5, 9.0], "at_400_°C_where_the_cycles_give_no_growth": {"left_on_each_nm2": {"B*": 25, "C2*": 5.8, "N*": 1.3, "C*": 0.11}, "most_limiting_step": "The face is still slowly filling with C, of which the doses remove less than they bring."}}, "r²SCAN+rVV10": {"outcomes": {"50 to 125 °C": "no growth of W, with solid BN favoured", "150 to 650 °C": "no growth of W, with solid B favoured"}, "°C": [100, 150, 200, 250, 300, 350, 400], "W in a cycle": [0, 0, 0, 0, 0, 0, 0], "W from the precursor alone, with no sink for its carbon": [0, 0, 0, 0, 0, 0, 0], "W from the precursor alone, if its residues can form solids, and its carbon graphite, with no barrier": [0, 0, 0, 0, 0, 0, 0], "C left in broken ligands by its first dose": [11, 12, 11, 10, 10, 9.8, 9.5], "at_400_°C_where_the_cycles_give_no_growth": {"left_on_each_nm2": {"B*": 25, "C2*": 5.0, "N*": 2.3}, "most_limiting_step": "The face is still slowly filling with C, of which the doses remove less than they bring."}}, "optB88-vdW": {"outcomes": {"50 to 100 °C": "no growth of W, with solid BN favoured", "125 to 650 °C": "no growth of W, with solid B favoured"}, "°C": [100, 150, 200, 250, 300, 350, 400], "W in a cycle": [0, 0, 0, 0, 0, 0, 0], "W from the precursor alone, with no sink for its carbon": [0, 0, 0, 0, 0, 0, 0], "W from the precursor alone, if its residues can form solids, and its carbon graphite, with no barrier": [0, 0, 0, 0, 0, 0, 0.022], "C left in broken ligands by its first dose": [9.0, 12, 11, 10, 9.8, 9.5, 8.8], "at_400_°C_where_the_cycles_give_no_growth": {"left_on_each_nm2": {"B*": 25, "C2*": 5.7, "N*": 1.4, "C*": 0.16}, "most_limiting_step": "The face is still slowly filling with C, of which the doses remove less than they bring."}}, "RPBE": {"outcomes": {"50 °C": "no growth of W, with solid WB2 favoured", "75 to 100 °C": "no growth of W, with solid WB4 favoured", "125 to 650 °C": "no growth of W, with solid B favoured"}, "°C": [100, 150, 200, 250, 300, 350, 400], "W in a cycle": [0, 0, 0, 0, 0, 0, 0], "W from the precursor alone, with no sink for its carbon": [0, 0, 0, 0, 0, 0, 0], "W from the precursor alone, if its residues can form solids, and its carbon graphite, with no barrier": [0, 0, 0, 0, 0, 0, 0], "C left in broken ligands by its first dose": [1.1, 0.96, 1.1, 2.8, 2.0, 1.3, 0.81], "at_400_°C_where_the_cycles_give_no_growth": {"left_on_each_nm2": {"B*": 25, "C2*": 2.2, "N*": 1.6, "C*": 0.22}, "most_limiting_step": "The face is still slowly filling with C and N, of which the doses remove less than they bring."}}, "rev-vdW-DF2, if every adsorbate crowds every other": {"50 °C": "no growth of W, with solid WB favoured", "75 °C": "no growth of W, with solid C favoured", "100 to 225 °C": "no growth of W, with solid WB favoured", "250 °C": "no growth of W, with solid WB2 favoured", "275 to 500 °C": "no growth of W, with solid WB4 favoured", "525 to 650 °C": "no growth of W, with solid WB2 favoured"}}, "one_simulated_cycle": {"about": "Cycle 100 of rev-vdW-DF2's simulation at 400 °C, on each nm². Only the largest amounts are given.", "doses": [{"dose": "W((CH3)3CN)2(N(CH3)2)2", "gases_given_off_less_taken_up": {"H2(g)": 0.012}, "left_after_its_purge": {"B*": 25, "C2*": 5.8, "N*": 1.3, "C*": 0.1}}, {"dose": "B2H6", "gases_given_off_less_taken_up": {"H2(g)": 0.0064}, "left_after_its_purge": {"B*": 25, "C2*": 5.8, "N*": 1.3, "C*": 0.11}}], "atoms_still_piling_up_in_each_cycle": {"C": 0.014}}, "simulated_window_up_to_400_°C": {"rev-vdW-DF2": "none", "r²SCAN+rVV10": "none", "optB88-vdW": "none", "RPBE": "none", "agreement": "No functional has one.", "rev-vdW-DF2, if every adsorbate crowds every other": "none"}}